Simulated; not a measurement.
{"subject": "a clean grain boundary", "material": "Au (fcc)", "boundary": "Σ33 (441)[1-10] symmetric tilt boundary", "method": "Plane-wave PAW DFT in our DFT code, at 0 K, without vibrations or spin–orbit coupling. The cell is a periodic bicrystal of 76 atoms, with two equivalent boundaries about 14 Å apart. r²SCAN relaxed its atoms (to 0.01 eV/Å, from a shaken start in place of the program's test for saddles) and its third vector, with the other two held at r²SCAN's bulk lattice. The boundary's energy is the bicrystal's excess over the perfect crystal, on the same k-points in the plane. The work of separation is the energy to part one boundary into two faces in the same repeat, so it has no plastic work and no larger reconstruction. The faces are as the cut leaves them, and may keep part of the boundary. r²SCAN relaxed the faces on a coarser mesh, and their energy is on the bicrystal's. The values in PBEsol and RPBE are single points on r²SCAN's structures, scaled evenly to each method's own bulk volume. The bicrystal's mesh has 72 k-points, a Gaussian smearing of 0.15 eV is extrapolated to none, and the smooth cutoff's middle is 450 eV in r²SCAN, 450 eV in PBEsol and 450 eV in RPBE. The search for lower electronic states was on for these energies.", "search": "Potentials only proposed the structures. 1,224 trials, many with annealing, varied the grains' slide and the boundary's number of atoms, in repeats of up to 2 coincidence cells. Most ran on the learned potential NEP89, and the learned potential PET-MAD ranked the best. The first two searches, which were independent, ended on the same energy. r²SCAN relaxed 3 candidates, and this is the lowest that ended soundly, or the simplest within 0.003 J/m² plus 0.7% of it. The cut is the weakest that the potential found among 61 flat and wavy ones, with the two weakest compared in r²SCAN.", "lab_check": "This sort missed its lab check, of clean boundaries in metals. The median of three of our higher-energy boundaries stood for a polycrystal. The energies were measured hot, and ours are at 0 K. Works of separation are unchecked.", "our_tests": "These are of samples from all our crystals. Of 62 boundaries searched again, about three times as long and from other seeds, 4 fell by 3 to 5% in energy and no other by over 1%. In 30, grains 1.7 times as thick changed the energy by 1.3% on average (at most 6.5%), and the excess volume by 0.03 Å (10% of its mean). Relaxing 13 again, with no symmetry and the program's own tolerances and test for saddles, left 12 within 0.5%, while one grain of the other transformed. On six, VASP's r²SCAN was within 3% of our DFT code's in the work of separation, and in the energy within 4%, or 0.003 J/m² for a twin of 0.02.", "geometry": {"relation": "The upper grain is the lower one turned by 180° about the boundary's normal.", "disorientation_deg": 20.1, "lower_grain's_directions": {"x": "[1-10]", "y": "[11-8]"}, "r²SCAN_lattice_constants_A": [4.124, 4.124, 4.124], "in_series": ["symmetric tilt about [1-10], at 159.9° (the tilt angle, which is 0° on (001))"]}, "boundary_energy_J_m2": {"r²SCAN": 0.364, "PBEsol": 0.48, "RPBE": 0.301}, "work_of_separation_J_m2": {"r²SCAN": 1.64, "PBEsol": 1.83, "RPBE": 0.91}, "agreement": "The methods agree on the sign of the boundary's energy, and span 49% of r²SCAN's value. The methods agree on the sign of the work of separation, and span 56% of r²SCAN's value.", "r²SCAN_plain_faces": {"about": "r²SCAN relaxed the perfect crystal's slab, 14 Å thick or more and in its smallest repeat, at the flat cut on this plane that the potential found weakest. Where the grains' planes differ, it's the mean of their two slabs. The work to those faces is the work of that cleaving less the boundary's energy.", "work_of_cleaving_the_perfect_crystal_J_m2": 2.07, "work_of_separation_to_those_faces_J_m2": 1.71}, "r²SCAN_form": {"about": "A bond joins atoms within 3.52 Å. An atom is disturbed if its nearest shells, of twelve or more atoms, lie, as a root mean square, over a tenth of the shortest bond from their places in either grain. A hole's radius is the distance from its middle to the nearest nucleus. Counts are for one boundary.", "excess_volume_A3_per_A2": 0.33, "repeat_in_coincidence_cells": 1, "repeat's_area_A2": 48.9, "the_boundary's_plane_is": "a glide plane", "disturbed_atoms_per_nm2": 24.6, "net_bonds_missing_per_nm2": 12.3, "bonds_cut_in_separation_per_nm2": 43.0, "shortest_distances_A": {"bicrystal": {"Au–Au": 2.68}, "bulk": {"Au–Au": 2.92}}, "roomiest_hole's_radius_A": {"bicrystal": 2.25, "bulk": 2.06}}, "r²SCAN_sites": {"about": "The 12 most disturbed of the boundary's unlike sites, and then the bulk's.", "columns": ["element", "height_over_the_boundary_A", "in_each_repeat", "bonds", "shortest_bond_A", "mean_bond_A", "voronoi_volume_A3", "bader_charge_e"], "rows": [["Au", 0.66, 2, 10, 2.68, 2.85, 17.7, -0.03], ["Au", 2.01, 2, 10, 2.68, 2.86, 18.4, -0.02], ["Au", 0.73, 2, 12, 2.91, 2.98, 18.9, 0.01], ["Au", 1.09, 2, 11, 2.8, 2.98, 19.7, 0.0], ["Au", 2.64, 2, 11, 2.81, 2.94, 18.9, 0.0], ["Au", 0.72, 2, 12, 2.87, 2.93, 17.8, 0.0], ["Au", 2.15, 2, 12, 2.85, 2.94, 17.9, 0.0], ["Au", 3.35, 2, 12, 2.71, 2.97, 18.1, 0.0], ["Au", 2.39, 2, 12, 2.85, 2.93, 17.7, 0.0], ["Au", 4.72, 2, 12, 2.75, 2.94, 17.8, 0.0], ["Au", 4.2, 2, 12, 2.84, 2.94, 17.9, 0.0], ["Au", 3.87, 2, 12, 2.85, 2.92, 17.6, 0.0], ["Au", "bulk", null, 12, 2.92, 2.92, 17.5, 0.0]]}, "r²SCAN_other_forms": [{"repeat_in_coincidence_cells": 1, "boundary_energy_J_m2": 0.373, "excess_volume_A3_per_A2": 0.34}, {"repeat_in_coincidence_cells": 1, "boundary_energy_J_m2": 0.378, "excess_volume_A3_per_A2": 0.33}], "r²SCAN_structure": {"about": "The relaxed bicrystal, in Cartesian Å. One boundary lies at z = 13.97, and the other at about 0.", "cell": [[2.916, 0.0, 0.0], [0.0, 16.754, 0.0], [0.0, 0.0, 27.943]], "atoms": ["Au 0.73 12.60 0.66", "Au 2.19 2.12 0.72", "Au 0.73 8.36 0.73", "Au 2.19 14.96 1.09", "Au 0.73 4.38 2.01", "Au 2.19 10.58 2.15", "Au 0.73 0.28 2.39", "Au 2.19 6.70 2.64", "Au 0.73 12.97 3.35", "Au 2.19 2.50 3.63", "Au 0.73 8.84 3.87", "Au 2.19 15.26 4.20", "Au 0.73 4.88 4.72", "Au 2.19 11.12 5.02", "Au 0.73 0.72 5.36", "Au 2.19 7.14 5.70", "Au 0.73 13.48 6.11", "Au 2.19 3.02 6.45", "Au 0.73 9.38 6.81", "Au 2.19 15.75 7.16", "Au 0.73 5.36 7.52", "Au 2.19 11.66 7.86", "Au 0.73 1.24 8.27", "Au 2.19 7.66 8.61", "Au 0.73 14.01 8.95", "Au 2.19 3.49 9.25", "Au 0.73 9.87 9.77", "Au 2.19 16.29 10.11", "Au 0.73 5.88 10.34", "Au 2.19 12.16 10.62", "Au 0.73 1.67 11.34", "Au 2.19 8.10 11.58", "Au 0.73 14.55 11.82", "Au 2.19 4.00 11.96", "Au 0.73 10.17 12.88", "Au 2.19 0.02 13.24", "Au 0.73 6.26 13.25", "Au 2.19 12.53 13.31", "Au 2.19 4.15 14.64", "Au 0.73 14.64 14.69", "Au 2.19 8.40 14.70", "Au 0.73 1.80 15.06", "Au 2.19 12.37 15.98", "Au 0.73 6.18 16.12", "Au 2.19 16.48 16.36", "Au 0.73 10.05 16.61", "Au 2.19 3.78 17.32", "Au 0.73 14.26 17.60", "Au 2.19 7.92 17.84", "Au 0.73 1.49 18.17", "Au 2.19 11.87 18.69", "Au 0.73 5.64 18.99", "Au 2.19 16.03 19.33", "Au 0.73 9.61 19.67", "Au 2.19 3.28 20.08", "Au 0.73 13.73 20.42", "Au 2.19 7.37 20.78", "Au 0.73 1.01 21.13", "Au 2.19 11.40 21.49", "Au 0.73 5.10 21.83", "Au 2.19 15.52 22.24", "Au 0.73 9.10 22.59", "Au 2.19 2.74 22.92", "Au 0.73 13.26 23.23", "Au 2.19 6.88 23.75", "Au 0.73 0.46 24.08", "Au 2.19 10.87 24.31", "Au 0.73 4.59 24.59", "Au 2.19 15.08 25.31", "Au 0.73 8.65 25.55", "Au 2.19 2.20 25.79", "Au 0.73 12.76 25.93", "Au 2.19 6.58 26.85", "Au 0.73 16.73 27.21", "Au 2.19 10.49 27.22", "Au 0.73 4.23 27.28"]}, "run_times": ["search for the boundary's low forms, on the learned potential NEP89 (in LAMMPS) and the learned potential PET-MAD, 2 runs: 289 to 343 s each on 16 vCPUs (AMD EPYC, Intel Xeon).", "r²SCAN relaxation of the bulk, in our DFT code (1 atoms): 11 s on 16 vCPUs (AMD EPYC).", "r²SCAN relaxation of one form of the boundary, with single points of it and of the perfect crystal, in our DFT code, 3 runs (76 to 78 atoms): 199 to 397 s each on 16 vCPUs (AMD EPYC, Intel Xeon).", "r²SCAN single points of the bicrystal and the perfect crystal, in our DFT code (39 atoms): 3,889 s on 16 vCPUs (Intel Xeon).", "search for the weakest cut, on the learned potential PET-MAD (76 atoms): 45 s on 16 vCPUs (AMD EPYC).", "r²SCAN relaxation and single point of the cleaved cell, in our DFT code, 2 runs (76 atoms): 2,316 to 2,710 s each on 16 vCPUs (Intel Xeon).", "PBEsol relaxation of the bulk, in our DFT code (1 atoms): 11 s on 16 vCPUs (AMD EPYC).", "PBEsol single points of the bicrystal and the perfect crystal, in our DFT code (39 atoms): 35 s on one H100.", "PBEsol single point of the cleaved cell, in our DFT code (76 atoms): 22 s on one H100.", "RPBE relaxation of the bulk, in our DFT code (1 atoms): 11 s on 16 vCPUs (AMD EPYC).", "RPBE single points of the bicrystal and the perfect crystal, in our DFT code (76 atoms): 45 s on one H100.", "RPBE single point of the cleaved cell, in our DFT code (76 atoms): 19 s on one H100.", "r²SCAN single points of the bicrystal and the perfect crystal, in our DFT code, 2 runs (39 to 78 atoms): 43 to 47 s each on one H100.", "search for the perfect crystal's weakest flat cut, on the learned potential PET-MAD (39 atoms): 21 s on 8 vCPUs (Intel Xeon).", "r²SCAN relaxation and single point of the cleaved cell, in our DFT code (39 atoms): 39 s on one H100."]}